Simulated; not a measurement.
{"defect": "interstitial O", "place": "5.4 Å into the GaN from interface 1, GaN(1-100) under SiO₂", "stack": "SiO₂ on GaN(1-100)", "series": ["interstitial O in a stack of SiO₂ on GaN(1-100), by its depth at interface 1, GaN(1-100) under SiO₂"], "model": "The clean cell has 269 atoms and is 12.7 × 10.4 Å in the plane. It repeats 13 Å of GaN and 12 Å of amorphous SiO₂, with no vacuum. In the plane the GaN has r²SCAN's lattice constant (a = 3.184 Å). The film is one small, fully bonded network of about 2.2 g/cm³, which stands in for the glass. Each face has seven Ga–O and seven N–Si bonds to the film. The cell is one of 48 networks that were annealed by switching bonds under a model of springs, with four H atoms on chosen sorts of site. The learned potential PET-MAD relaxed the lowest, and r²SCAN chose among eight for a low energy, a clean gap, a small field in the channel and a usual density. The cell was aged until 47 anneals and pushes with PET-MAD proposed nothing that r²SCAN put 0.01 eV lower. r²SCAN then relaxed its atoms and its period. A real interface has many local structures, and this is only one.", "method": "Plane-wave PAW DFT in our DFT code, with waves that fade out about a cutoff of 510 eV and end at 561, the one k-point (¼, ¼, ¼) and 0.01 eV of Gaussian smearing. The meta-GGA r²SCAN and the screened hybrid HSE06 each relaxed all the atoms, at a fixed lattice. The learned potential PET-MAD, which knows no charge, relaxed 78 starts near this site and proposed 32 forms. Rough neutral single points, and then the relaxed states' orbitals, suggested which charges could be stable with the Fermi level between about -0.2 and 3.5 eV on HSE06's scale below. No charge past ±4 was tried, nor past ±2 in a cell that differs from the clean one only by an O atom or an added H. r²SCAN relaxed the likeliest forms, and some that were built by rule, with the charge +2, +1 or 0. In each charge that it held, it also relaxed any new form among the lowest two that another learned potential found from those forms and 32 or more distortions. That search had two rounds, whose starts and forms are counted together, repeats included. The second had more and other distortions, and handed up to twice as many forms to r²SCAN. HSE06 relaxed the lowest of them and further starts, with the charge +2, +1 or 0. Each charge's lowest state was then solved again, in every functional, with a free spin and a search for lower electronic states. A charge counts only if it stays at the defect. Its periodic images are removed by this study's own solution of Komsa and Pasquarello's model, with a Gaussian charge and a fitted dipole between layers of calculated permittivity, lined up at the far atoms. As a check, HSE06 relaxed each state again in a cell of twice the area, without that search. A layer's band edges are calculated apart, in the same functional on a k-mesh, and lined up by the potential at its inner atoms. They are the bulk material's, and lack a thin layer's confinement, though a monolayer's are those of the lone sheet. A crystal's have r²SCAN's shift from spin–orbit coupling, which nothing else has, and a glass's lie in the tails of its bands. No energy has vibrations or temperature.", "known_errors": "Against 10 measured levels of dangling bonds at Si and SiC under SiO₂, HSE06 was 0.58 eV off on average (28% of the gap). That failed our check, as it did no better between like cases than predicting no change. On Si its +1/0 levels were on average 0.31 eV too low (28%), and its 0/−1 levels 0.13 eV too high (12%). On SiC those of a C adatom over a second-layer C, which may not be the measured centre, were 2.01 eV too high (62%). On the hollow site, which was tried afterwards, its +1/0 level was 0.43 eV too low (13%), and its 0/−1 level 0.92 eV too high (28%). Against 46 measured levels of main-group defects in bulk crystals, placed in the middle of such stacks' channels, HSE06 gave a value for 43, and was 0.13 eV off on average (7% of the gap). That missed our marks, but beat predicting no change between like cases. Against 24 measured levels of transition metals placed likewise, HSE06 was 0.18 eV off on average (13% of the gap). That passed our check. Against 9 measured levels in insulators, which are less surely assigned, HSE06 gave a value for 7, and was 0.54 eV off on average (8% of the insulator's calculated gap), mostly too low. That missed our marks, but beat predicting no change between like cases. Against 36 measured valence offsets at insulators, HSE06 was 0.73 eV off on average (36% of their size), mostly too low. That missed our marks, but beat predicting no change between like cases. HSE06's isotropic hyperfine couplings were a median of 22% from 9 measured ones. That missed our marks, but beat predicting no change between like cases. A 4×4 k-mesh moved r²SCAN's formation energies of seven defects by up to 0.03 eV (about 1%) in a stack on Si that is 12 Å wide, and a Si vacancy's by 0.18 eV (about 5%) in one of 11 Å. The search for forms had one round unless the method says two, and it can miss a lower one, above all in a glass. After one round, a harder search put some charge over 0.1 eV lower in r²SCAN in 18 of 70 random defects, by 0.55 eV on average (19% of those formation energies) and up to 1.3. After two, a third round did so in 8 of 50 others, by 0.47 eV on average (23% of those formation energies) and up to 1.0. A state with fewer than two unpaired electrons had our DFT code's light search for lower electronic states, and its standard one lowered none of 180 such states. In 139 defects, VASP's r²SCAN levels on the same structures differed by 0.02 eV on average (0.8% of the first layer's HSE06 gap).", "notes": ["In HSE06 these atoms have left their sites in the clean stack, by up to 2.7 Å: in charge +2 and +1, N87. The energies and levels of such a charge include that rearrangement.", "In HSE06's charge +2 and +1 the added atom has pushed one of the stack's own over 2 Å away. The place given is the added atom's, and the trap may lie several Å from it."], "conventions": "Edges, levels and orbitals count from each functional's own valence edge of GaN, where that layer comes nearest to the defect. A formation energy has the Fermi level there, and exchanges atoms with O₂ molecules. Atoms keep their numbers in the clean stack. The near atoms' places count from the defect's centre, with z across the layers. Each is at its periodic image nearest that, so a bond may cross the cell's edge. An IAO charge is an atom's charge in our DFT code's intrinsic atomic orbitals. A distortion includes any shift of whole layers against each other, which so small a cell can exaggerate.", "band_edges_eV": {"HSE06": {"GaN": {"valence": 0.0, "conduction": 3.21}, "amorphous SiO₂": {"valence": -0.89, "conduction": 6.58}}, "HISS": {"GaN": {"valence": 0.0, "conduction": 4.06}, "amorphous SiO₂": {"valence": -1.15, "conduction": 7.39}}, "TASK": {"GaN": {"valence": 0.0, "conduction": 3.11}, "amorphous SiO₂": {"valence": -0.74, "conduction": 7.75}}, "r²SCAN": {"GaN": {"valence": 0.0, "conduction": 2.36}, "amorphous SiO₂": {"valence": -0.61, "conduction": 5.75}}, "G₀W₀ from HSE06, in the bulk crystal, on HSE06's scale, with no like correction to the defect's levels": {"known_error": "G₀W₀'s edges aren't shown to be better than the hybrids'. It has no vertex terms or vibrations, its gap of Si is 1.41 eV, or 26% over the 1.12 measured at room temperature, and a start from r²SCAN made seven crystals' gaps 6 to 15% narrower.", "GaN": {"valence": -0.8, "conduction": 3.11}}}, "lowest held charges as the Fermi level rises through the gap of GaN": {"HSE06": ["+2", "+1", "0"], "HISS": ["+2", "+1", "0"], "TASK": ["+2", "+1", "0"], "r²SCAN": ["+2", "+1", "0"]}, "charge_transition_levels": [{"charges": "+2/+1", "eV": {"HSE06": 1.21, "HISS": 1.6, "TASK": 0.9, "r²SCAN": 0.7}, "against GaN": {"in the gap": ["HSE06", "HISS", "TASK", "r²SCAN"]}, "in_HSE06": {"both_charges_can_be_the_lowest": true, "mass_weighted_distortion_angstrom_root_u": 3.0, "note": "The two charges differ in their bonds, so the distortion and any relaxation energy include that rebonding, which may have a barrier.", "from the edges of GaN, eV": {"over_valence": 1.21, "under_conduction": 2.0}, "from the edges of amorphous SiO₂, eV": {"over_valence": 2.1, "under_conduction": 5.37}, "at the fixed atoms of charge +2": {"vertical_level_eV": 2.18, "relaxation_energy_eV": 0.97}, "at the fixed atoms of charge +1": {"vertical_level_eV": 0.1, "relaxation_energy_eV": 1.11}, "eV in a cell of twice the area": 1.22}}, {"charges": "+1/0", "eV": {"HSE06": 1.41, "HISS": 1.77, "TASK": 0.97, "r²SCAN": 0.89}, "against GaN": {"in the gap": ["HSE06", "HISS", "TASK", "r²SCAN"]}, "in_HSE06": {"both_charges_can_be_the_lowest": true, "mass_weighted_distortion_angstrom_root_u": 12.0, "note": "The two charges differ in their bonds, so the distortion and any relaxation energy include that rebonding, which may have a barrier.", "from the edges of GaN, eV": {"over_valence": 1.41, "under_conduction": 1.8}, "from the edges of amorphous SiO₂, eV": {"over_valence": 2.3, "under_conduction": 5.17}, "at the fixed atoms of charge 0": {"vertical_level_eV": -0.26, "relaxation_energy_eV": 1.67}, "eV in a cell of twice the area": 1.4}}], "U = E(q+1) + E(q−1) − 2E(q), in eV, by q": {"+1": {"HSE06": 0.2, "HISS": 0.17, "TASK": 0.07, "r²SCAN": 0.19}}, "charge_states": [{"charge": "+2", "formation_energy_eV": {"HSE06": -1.04, "HISS": -1.85, "r²SCAN": -0.17}, "in_HSE06": {"net_spin_moment_mu_B": 2, "atoms": [{"atom": "O270", "bonds_angstrom": {"Ga85": 1.956, "Ga69": 2.019, "Ga99": 2.075, "Ga78": 2.089}, "bond_angles_degrees": [104.7, 105.6, 108.1, 111.0, 113.4, 113.8], "iao_charge": -0.7}, {"atom": "N76", "bonds_angstrom": {"N87": 1.256, "Ga63": 1.983, "Ga74": 1.989}, "bond_angles_degrees": [112.1, 113.9, 134.0], "iao_charge": -0.27, "iao_charge_in_the_clean_stack": -0.85}, {"atom": "N87", "bonds_angstrom": {"N76": 1.256, "Ga85": 1.936, "Ga94": 1.977}, "bond_angles_degrees": [111.7, 112.0, 135.3], "iao_charge": -0.3, "iao_charge_in_the_clean_stack": -0.85}, {"atom": "Ga69", "bonds_angstrom": {"N52": 1.913, "N71": 1.917, "N88": 1.918, "O270": 2.019}, "bond_angles_degrees": [103.4, 105.5, 108.7, 111.5, 112.7, 114.3], "iao_charge": 0.9, "iao_charge_in_the_clean_stack": 0.85}, {"atom": "Ga85", "bonds_angstrom": {"N98": 1.876, "N67": 1.892, "N87": 1.936, "O270": 1.956}, "bond_angles_degrees": [93.0, 99.7, 112.5, 113.1, 113.8, 120.4], "iao_charge": 0.92, "iao_charge_in_the_clean_stack": 0.85}, {"atom": "Ga94", "bonds_angstrom": {"N110": 1.896, "N75": 1.911, "N96": 1.918, "N87": 1.977}, "bond_angles_degrees": [92.8, 98.6, 112.7, 114.5, 116.5, 117.6], "iao_charge": 0.88, "iao_charge_in_the_clean_stack": 0.85}, {"atom": "Ga78", "bonds_angstrom": {"N96": 1.925, "N64": 1.934, "N80": 1.943, "O270": 2.089}, "bond_angles_degrees": [102.7, 107.9, 108.5, 110.5, 110.5, 115.8], "iao_charge": 0.91, "iao_charge_in_the_clean_stack": 0.86}, {"atom": "Ga99", "bonds_angstrom": {"N100": 1.91, "N128": 1.912, "N119": 1.929, "O270": 2.075}, "bond_angles_degrees": [101.5, 105.2, 108.8, 112.7, 112.9, 114.5], "iao_charge": 0.9, "iao_charge_in_the_clean_stack": 0.85}], "new_bonds_angstrom": {"Ga69–O270": 2.02, "N76–N87": 1.26, "Ga78–O270": 2.09, "Ga85–O270": 1.96, "N87–Ga94": 1.98, "Ga99–O270": 2.08}, "broken_bonds_angstrom": {"Ga69–N87": 4.35, "N76–Ga85": 2.67, "N76–Ga94": 2.71, "Ga78–N87": 2.83, "N87–Ga99": 4.16}, "largest_move_of_a_host_atom_angstrom": {"within 5 Å": 2.72, "beyond": 0.32}, "hirshfeld_spins": {"N76": 0.76, "N87": 0.69}, "hyperfine_couplings_MHz": [{"atom": "Ga85", "isotope": "Ga-69", "isotropic": 101.0, "principal_values": [88.7, 89.9, 124.5]}, {"atom": "Ga63", "isotope": "Ga-69", "isotropic": 42.6, "principal_values": [30.4, 30.7, 66.8]}, {"atom": "Ga94", "isotope": "Ga-69", "isotropic": 44.2, "principal_values": [33.0, 33.3, 66.4]}, {"atom": "Ga74", "isotope": "Ga-69", "isotropic": 38.8, "principal_values": [27.5, 28.3, 60.8]}], "localised_orbitals": [{"eV": -0.8, "spin": "up", "filling": 1.0, "share_on_the_near_atoms": 0.38, "largest_shares": {"N87": 0.24, "N76": 0.2, "N98": 0.05, "N96": 0.04}}], "included_correction_for_periodic_images_eV": 0.34, "near_atoms_angstrom": {"O270": [-0.61, 0.05, -0.75], "Ga99": [-0.63, 0.69, 1.22], "Ga85": [-0.45, -1.89, -0.64], "Ga69": [1.0, 0.67, -1.8], "N119": [0.95, 0.02, 2.1], "N88": [2.48, 0.0, -0.78], "Ga105": [2.5, 0.65, 1.08], "N100": [-0.67, 2.59, 1.01], "N98": [-0.65, -2.57, 1.09], "Ga117": [0.96, -1.93, 2.0], "N128": [-2.24, -0.01, 1.96], "Ga78": [-2.33, 0.6, -1.81], "N67": [0.89, -2.57, -1.79], "N71": [0.91, 2.59, -1.79], "Ga86": [2.53, -1.96, -0.85], "Ga81": [-0.66, 3.18, -0.83], "N87": [-2.24, -2.18, -1.32], "N52": [0.88, -0.02, -3.58], "N80": [-2.24, 2.54, -1.78], "N96": [-3.87, 0.06, -0.8], "N64": [-2.24, -0.05, -3.63], "N76": [-2.25, -2.95, -2.31], "Ga94": [-4.07, -1.84, -0.64], "N110": [-3.88, -2.6, 1.09], "Ga63": [-2.26, -1.94, -4.02], "Ga74": [-2.26, -4.88, -1.84], "N75": [-5.42, -2.59, -1.75]}}, "change of HSE06's formation energy in a cell of twice the area, eV": 0.0, "higher_forms_without_the_electronic_search": {"HSE06": [{"eV_higher": 0.08, "net_spin_moment_mu_B": 2, "new_bonds_angstrom": {"Ga69–O270": 2.03, "Ga74–N87": 1.98, "N76–N87": 1.26, "Ga78–O270": 2.08, "Ga85–O270": 1.95, "N87–Ga94": 1.97, "Ga99–O270": 2.07}, "broken_bonds_angstrom": {"Ga69–N87": 5.18, "Ga74–N76": 2.77, "N76–Ga94": 2.7, "Ga78–N87": 3.59, "Ga85–N87": 2.63, "N87–Ga99": 4.99}}], "r²SCAN": [{"eV_higher": 0.08, "net_spin_moment_mu_B": 2, "new_bonds_angstrom": {"Ga69–O270": 2.03, "Ga74–N87": 1.97, "N76–N87": 1.27, "Ga78–O270": 2.08, "Ga85–O270": 1.96, "N87–Ga94": 1.96, "Ga99–O270": 2.07}, "broken_bonds_angstrom": {"Ga69–N87": 5.18, "Ga74–N76": 2.77, "N76–Ga94": 2.71, "Ga78–N87": 3.58, "Ga85–N87": 2.63, "N87–Ga99": 4.98}}, {"eV_higher": 0.6, "net_spin_moment_mu_B": 0, "new_bonds_angstrom": {"Ga69–O270": 2.01, "N76–N87": 1.26, "Ga78–O270": 2.08, "Ga85–O270": 1.94, "N87–Ga94": 1.95, "Ga99–O270": 2.06}, "broken_bonds_angstrom": {"Ga69–N87": 4.43, "N76–Ga85": 2.71, "N76–Ga94": 2.66, "Ga78–N87": 2.83, "N87–Ga99": 4.19}}, {"eV_higher": 1.96, "net_spin_moment_mu_B": 0, "new_bonds_angstrom": {"Ga85–O270": 1.97, "N87–O270": 1.34, "Ga99–O270": 1.98}, "broken_bonds_angstrom": {"Ga85–N87": 2.72, "N87–Ga99": 2.74}}, {"eV_higher": 2.06, "net_spin_moment_mu_B": 0, "new_bonds_angstrom": {"Ga69–O270": 1.98, "N87–O270": 1.35, "Ga99–O270": 1.96}, "broken_bonds_angstrom": {"Ga69–N87": 2.63, "N87–Ga99": 2.78}}, {"eV_higher": 2.39, "net_spin_moment_mu_B": 0, "new_bonds_angstrom": {"Ga99–O270": 1.95, "Ga126–O270": 1.95, "N128–O270": 1.35}, "broken_bonds_angstrom": {"Ga99–N128": 2.68, "Ga126–N128": 2.72}}]}}, {"charge": "+1", "formation_energy_eV": {"HSE06": 0.17, "HISS": -0.26, "r²SCAN": 0.53}, "in_HSE06": {"net_spin_moment_mu_B": 1, "atoms": [{"atom": "O270", "bonds_angstrom": {"Ga69": 1.974, "Ga85": 1.977, "Ga99": 1.994, "Ga78": 2.153}, "bond_angles_degrees": [99.7, 107.2, 107.8, 107.9, 114.7, 117.9], "iao_charge": -0.71}, {"atom": "N76", "bonds_angstrom": {"N87": 1.348, "Ga63": 1.904, "Ga74": 1.939}, "bond_angles_degrees": [105.8, 122.2, 132.0], "iao_charge": -0.35, "iao_charge_in_the_clean_stack": -0.85}, {"atom": "Ga69", "bonds_angstrom": {"N71": 1.921, "N88": 1.922, "N52": 1.923, "O270": 1.974}, "bond_angles_degrees": [101.6, 105.8, 111.0, 111.0, 112.8, 114.0], "iao_charge": 0.91, "iao_charge_in_the_clean_stack": 0.85}, {"atom": "N87", "bonds_angstrom": {"N76": 1.348, "Ga85": 1.881, "Ga94": 1.929, "Ga78": 2.301}, "bond_angles_degrees": [91.2, 97.6, 105.4, 105.8, 126.2, 133.2], "iao_charge": -0.55, "iao_charge_in_the_clean_stack": -0.85}, {"atom": "Ga85", "bonds_angstrom": {"N87": 1.881, "N98": 1.886, "N67": 1.913, "O270": 1.977}, "bond_angles_degrees": [87.9, 108.2, 110.3, 112.2, 115.8, 118.5], "iao_charge": 0.92, "iao_charge_in_the_clean_stack": 0.85}, {"atom": "Ga94", "bonds_angstrom": {"N110": 1.905, "N87": 1.929, "N96": 1.931, "N75": 1.936}, "bond_angles_degrees": [87.3, 107.2, 111.7, 114.6, 115.8, 117.3], "iao_charge": 0.88, "iao_charge_in_the_clean_stack": 0.85}, {"atom": "Ga99", "bonds_angstrom": {"N100": 1.914, "N128": 1.923, "N119": 1.941, "O270": 1.994}, "bond_angles_degrees": [102.3, 107.2, 107.6, 112.0, 112.5, 114.4], "iao_charge": 0.9, "iao_charge_in_the_clean_stack": 0.85}], "new_bonds_angstrom": {"Ga69–O270": 1.97, "N76–N87": 1.35, "Ga78–O270": 2.15, "Ga85–O270": 1.98, "N87–Ga94": 1.93, "Ga99–O270": 1.99}, "broken_bonds_angstrom": {"Ga69–N87": 4.12, "N76–Ga85": 2.59, "N76–Ga94": 2.64, "N87–Ga99": 4.0}, "largest_move_of_a_host_atom_angstrom": {"within 5 Å": 2.5, "beyond": 0.18}, "hirshfeld_spins": {"N76": 0.55, "N87": 0.2}, "hyperfine_couplings_MHz": [{"atom": "Ga85", "isotope": "Ga-69", "isotropic": 311.0, "principal_values": [288.4, 290.0, 354.5]}, {"atom": "Ga94", "isotope": "Ga-69", "isotropic": 127.6, "principal_values": [109.6, 110.5, 162.8]}, {"atom": "N76", "isotope": "N-14", "isotropic": 29.0, "principal_values": [-4.9, -3.3, 95.2]}, {"atom": "Ga74", "isotope": "Ga-69", "isotropic": -69.2, "principal_values": [-75.8, -68.6, -63.3]}], "localised_orbitals": [{"eV": -0.32, "spin": "up", "filling": 1.0, "share_on_the_near_atoms": 0.37, "largest_shares": {"N76": 0.3, "N87": 0.21, "N96": 0.07}}, {"eV": 0.14, "spin": "up", "filling": 1.0, "share_on_the_near_atoms": 0.51, "largest_shares": {"N87": 0.39, "N76": 0.18}}, {"eV": 0.32, "spin": "down", "filling": 1.0, "share_on_the_near_atoms": 0.49, "largest_shares": {"N87": 0.38, "N76": 0.2}}], "included_correction_for_periodic_images_eV": 0.09, "near_atoms_angstrom": {"O270": [-0.53, 0.07, -0.68], "Ga99": [-0.62, 0.69, 1.21], "Ga85": [-0.51, -1.91, -0.65], "Ga69": [0.99, 0.67, -1.78], "N119": [0.96, 0.02, 2.12], "N88": [2.49, -0.01, -0.78], "Ga105": [2.5, 0.65, 1.08], "N100": [-0.67, 2.59, 1.01], "N98": [-0.64, -2.59, 1.1], "Ga117": [0.96, -1.93, 2.0], "N128": [-2.24, -0.02, 1.96], "Ga78": [-2.33, 0.39, -1.82], "N87": [-2.23, -1.87, -1.4], "N67": [0.88, -2.58, -1.78], "N71": [0.91, 2.59, -1.79], "Ga86": [2.51, -1.96, -0.85], "Ga81": [-0.69, 3.16, -0.84], "N52": [0.87, -0.02, -3.57], "N96": [-3.93, 0.07, -0.77], "N76": [-2.24, -2.86, -2.32], "Ga94": [-4.0, -1.85, -0.64], "N110": [-3.88, -2.62, 1.1], "Ga63": [-2.25, -1.98, -4.01], "Ga74": [-2.27, -4.73, -1.84], "N75": [-5.4, -2.6, -1.74]}}, "change of HSE06's formation energy in a cell of twice the area, eV": 0.01, "higher_forms_without_the_electronic_search": {"HSE06": [{"eV_higher": 0.12, "net_spin_moment_mu_B": 1, "new_bonds_angstrom": {"Ga63–N87": 1.91, "Ga69–O270": 1.98, "N76–N87": 1.35, "Ga78–O270": 2.13, "Ga85–O270": 1.97, "Ga99–O270": 2.0}, "broken_bonds_angstrom": {"Ga63–N76": 2.69, "Ga69–N87": 3.91, "N76–Ga85": 2.52, "Ga78–N87": 2.38, "N87–Ga99": 4.32}}], "r²SCAN": [{"eV_higher": 0.12, "net_spin_moment_mu_B": 1, "new_bonds_angstrom": {"Ga63–N87": 1.92, "Ga69–O270": 1.98, "N76–N87": 1.36, "Ga78–O270": 2.13, "Ga85–O270": 1.97, "Ga99–O270": 2.0}, "broken_bonds_angstrom": {"Ga63–N76": 2.7, "Ga69–N87": 3.89, "N76–Ga85": 2.52, "Ga78–N87": 2.36, "N87–Ga99": 4.32}}, {"eV_higher": 0.28, "net_spin_moment_mu_B": 1, "new_bonds_angstrom": {"Ga37–N87": 1.9, "N64–N87": 1.34, "Ga69–O270": 2.04, "Ga78–O270": 1.99, "Ga85–O270": 2.05, "Ga99–O270": 2.0}, "broken_bonds_angstrom": {"Ga37–N64": 2.68, "N64–Ga78": 2.6, "Ga69–N87": 3.15, "Ga85–N87": 3.58, "N87–Ga99": 4.68}}, {"eV_higher": 0.31, "net_spin_moment_mu_B": 1, "new_bonds_angstrom": {"Ga63–N87": 1.89, "N64–N87": 1.35, "Ga69–O270": 2.05, "Ga78–O270": 2.02, "Ga85–O270": 2.05, "Ga99–O270": 2.0}, "broken_bonds_angstrom": {"Ga63–N64": 2.57, "N64–Ga78": 2.67, "Ga69–N87": 3.35, "Ga85–N87": 3.06, "N87–Ga99": 4.58}}, {"eV_higher": 0.44, "net_spin_moment_mu_B": 1, "new_bonds_angstrom": {"Ga85–O270": 1.96, "N87–O270": 1.35, "Ga99–O270": 1.96}, "broken_bonds_angstrom": {"Ga85–N87": 2.69, "N87–Ga99": 2.75}}, {"eV_higher": 0.49, "net_spin_moment_mu_B": 1, "new_bonds_angstrom": {"Ga69–O270": 1.95, "Ga78–O270": 1.95, "N87–O270": 1.35}, "broken_bonds_angstrom": {"Ga69–N87": 2.68, "Ga78–N87": 2.78}}, {"eV_higher": 0.86, "net_spin_moment_mu_B": 1, "new_bonds_angstrom": {"Ga99–O270": 1.95, "Ga126–O270": 1.94, "N128–O270": 1.35}, "broken_bonds_angstrom": {"Ga99–N128": 2.69, "Ga126–N128": 2.72}}]}}, {"charge": "0", "formation_energy_eV": {"HSE06": 1.57, "HISS": 1.51, "r²SCAN": 1.43}, "in_HSE06": {"net_spin_moment_mu_B": 0, "atoms": [{"atom": "O270", "bonds_angstrom": {"N87": 1.448, "Ga99": 1.799}, "bond_angles_degrees": [128.9], "iao_charge": -0.53}, {"atom": "N87", "bonds_angstrom": {"O270": 1.448, "Ga78": 1.916, "Ga85": 1.934, "Ga69": 1.951}, "bond_angles_degrees": [80.0, 90.0, 117.3, 117.3, 118.0, 126.6], "iao_charge": -0.52, "iao_charge_in_the_clean_stack": -0.85}, {"atom": "Ga99", "bonds_angstrom": {"O270": 1.799, "N128": 1.909, "N100": 1.916, "N119": 1.956}, "bond_angles_degrees": [83.3, 104.0, 111.0, 115.6, 117.2, 119.2], "iao_charge": 0.9, "iao_charge_in_the_clean_stack": 0.85}], "new_bonds_angstrom": {"N87–O270": 1.45, "Ga99–O270": 1.8}, "broken_bonds_angstrom": {"N87–Ga99": 2.93}, "largest_move_of_a_host_atom_angstrom": {"within 5 Å": 0.49, "beyond": 0.08}, "localised_orbitals": [{"eV": -0.06, "spin": "both", "filling": 1.0, "share_on_the_near_atoms": 0.67, "largest_shares": {"N87": 0.26, "O270": 0.26, "N52": 0.09, "N76": 0.04}}], "included_correction_for_periodic_images_eV": 0.0, "near_atoms_angstrom": {"O270": [0.0, 0.0, 0.0], "N87": [-0.67, -0.2, -1.27], "Ga99": [-0.63, 0.77, 1.5], "Ga69": [1.0, 0.6, -1.89], "Ga85": [-0.7, -2.11, -0.95], "N119": [1.01, 0.03, 2.29], "N88": [2.53, -0.02, -0.84], "Ga105": [2.45, 0.62, 1.05], "Ga117": [0.87, -1.89, 1.9], "N98": [-0.71, -2.59, 0.95], "N100": [-0.69, 2.64, 1.07], "Ga78": [-2.31, 0.62, -1.84], "N128": [-2.28, -0.01, 2.03], "N71": [0.9, 2.55, -1.8], "Ga86": [2.48, -1.97, -0.88], "Ga81": [-0.67, 3.16, -0.82], "N67": [0.93, -2.66, -1.85]}}, "change of HSE06's formation energy in a cell of twice the area, eV": 0.0, "higher_forms_without_the_electronic_search": {"HSE06": [{"eV_higher": 0.2, "net_spin_moment_mu_B": 0, "new_bonds_angstrom": {"Ga78–O270": 1.81, "N87–O270": 1.45}, "broken_bonds_angstrom": {"Ga78–N87": 2.95}}], "r²SCAN": [{"eV_higher": 0.18, "net_spin_moment_mu_B": 0, "new_bonds_angstrom": {"Ga78–O270": 1.83, "Ga85–O270": 2.02, "N87–O270": 1.49}, "broken_bonds_angstrom": {"Ga78–N87": 3.0}}, {"eV_higher": 0.22, "net_spin_moment_mu_B": 0, "new_bonds_angstrom": {"Ga85–O270": 1.87, "N87–O270": 1.45, "Ga99–O270": 1.89}, "broken_bonds_angstrom": {"Ga85–N87": 2.83, "N87–Ga99": 2.49}}, {"eV_higher": 0.42, "net_spin_moment_mu_B": 0, "new_bonds_angstrom": {"Ga69–O270": 1.94, "Ga85–O270": 1.81, "N87–O270": 1.46}, "broken_bonds_angstrom": {"Ga85–N87": 2.95}}, {"eV_higher": 0.49, "net_spin_moment_mu_B": 0, "new_bonds_angstrom": {"Ga99–O270": 1.94, "Ga126–O270": 1.81, "N128–O270": 1.46}, "broken_bonds_angstrom": {"Ga126–N128": 2.94}}, {"eV_higher": 1.07, "net_spin_moment_mu_B": 0, "new_bonds_angstrom": {"Ga37–N87": 1.85, "N64–N87": 1.55, "Ga69–O270": 2.01, "Ga78–O270": 2.24, "Ga85–O270": 1.99, "Ga99–O270": 1.93}, "broken_bonds_angstrom": {"Ga37–N64": 2.88, "Ga69–N87": 2.85, "Ga85–N87": 3.11, "N87–Ga99": 4.54}}]}}], "to_add_to_HSE06's_formation_energies_eV": {"with O from amorphous SiO₂ that is in equilibrium with the element Si": 4.29}, "agreement_of_the_functionals": {"formation_energies_of_one_sign": "2 of 3"}, "run_times": ["r²SCAN relaxation in our DFT code (269 atoms): 61 s on 16 vCPUs (AMD EPYC).", "search of the defect's forms with the learned potential PET-MAD, 2 runs (270 atoms): 515 to 523 s each on 16 vCPUs (AMD EPYC).", "r²SCAN single point with a search for lower states in our DFT code (269 atoms): 144 s on 16 vCPUs (AMD EPYC).", "r²SCAN rough single points on the proposed forms in our DFT code, 6 runs (270 atoms): 112 to 247 s each on 16 vCPUs (AMD EPYC, AMD EPYC 9755, Intel Xeon).", "r²SCAN relaxation in our DFT code, 37 runs (269 to 270 atoms): 11 to 23 s each on one H100.", "relaxations with a learned potential, and not DFT, 5 runs (270 atoms): 8 to 15 s each on one shared H100.", "r²SCAN single point with a search for lower states in our DFT code, 3 runs (270 atoms): 13 to 27 s each on one H100.", "HSE06 relaxation in our DFT code (269 atoms): 459 s on 16 vCPUs (AMD EPYC).", "HSE06 single point with a search for lower states in our DFT code (269 atoms): 43 s on one H200.", "HSE06 relaxation in our DFT code, 9 runs (270 to 539 atoms): 17 to 87 s each on one H100.", "HSE06 single point with a search for lower states in our DFT code, 6 runs (270 atoms): 42 to 123 s each on one H100.", "HISS single point with a search for lower states in our DFT code, 3 runs (270 atoms): 57 to 112 s each on one H100.", "HISS single point with a search for lower states in our DFT code (269 atoms): 66 s on one H200.", "TASK single point with a search for lower states in our DFT code, 3 runs (270 atoms): 13 to 29 s each on one H100.", "TASK single point with a search for lower states in our DFT code (269 atoms): 142 s on 16 vCPUs (AMD EPYC).", "HSE06 relaxation in our DFT code (538 atoms): 42 s on one H200."]}